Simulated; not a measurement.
{"formula": "Cu2O", "space_group": "Cmcm", "property": "quasiparticle band gap", "method": {"name": "G₀W₀ from r²SCAN with the DFT code's correction for the incomplete basis, without phonons or spin–orbit coupling, but for the values that name the coupling", "program": "The DFT code, with the basis correction from", "known_error": "In our tests on 40 compounds of Cu, G₀W₀ from r²SCAN with the basis correction and the self-energy's diagonal alone missed 26 measured band gaps by 0.3 eV on average (by 14% in the median) and by 0.8 at worst, and was too wide in 6 and too narrow in 20. It lay from 0.19 eV below to 0.78 eV above the 14 measured optical gaps, which excitons can lower, and differed from them by 7% in the median. Spin–orbit coupling was included in those tests."}, "notes": ["For the gap with spin–orbit coupling, each band edge is moved as the coupling moves it in r²SCAN.", "Excitons absorb light below this gap: by some tens of meV in a covalent semiconductor, by up to several tenths of an eV in an oxide, and by 1 to 4 eV where molecular ions or separate groups, such as NO₂⁻ or VO₄³⁻, hold them.", "Coordinates of k are in the reciprocal axes of the conventional cell.", "The remaining notes are on the crystal's structure and ground state.", "r²SCAN binds monovalent Cu in oxides too weakly against divalent Cu and the metal, by about 0.1 eV for each Cu atom in our test against measurement. So it makes Cu₂O unstable against CuO and Cu, though the real one is stable."], "caution": "The crystal's structure or ground state is in some doubt; see the notes after the results.", "structure": {"cell": {"a": 3.692, "b": 7.215, "c": 5.888}, "sites": [["Cu", "4a", 0, 0, 0], ["Cu", "4c", 0, 0.311, 0.25], ["O", "4c", 0, 0.8437, 0.25]], "relaxed_in": "r²SCAN", "starting_structure": "a calculated one from the Open Quantum Materials Database"}, "values": {"band_gap_eV": 1.67, "gap_type": "indirect", "valence_top_at": "zone-boundary point k = (0.5, 0.5, 0)", "conduction_bottom_at": "Γ", "least_direct_gap_eV": 2.0, "least_direct_gap_at": "Γ", "numerical_error_eV": 0.25, "quasiparticle_weight_at_valence_top": 0.68, "quasiparticle_weight_at_conduction_bottom": 0.7, "gap_between_the_same_states_in_r²SCAN_eV": 0.72, "gap_between_the_same_states_with_bare_exchange_eV": 9.1, "band_gap_with_spin_orbit_eV": 1.66, "least_direct_gap_with_spin_orbit_eV": 2.0}, "measured": ["Measured on Cu2O (cuprite, Pn-3m): band gap 2.2 eV.", "Measured on Cu2O (Pn-3m): band gap 2.2 eV (0 K).", "Measured on Cu2O (phase not stated): band gap 2.17 eV (yellow series, forbidden transition).", "Measured on Cu2O (cuprite, Pn-3m): band gap 2.17 eV.", "Measured on Cu2O (cubic): band gap 2.17 eV (0 K, direct).", "Measured on Cu2O (Pn-3m): band gap 2.17 eV (0 K, direct)."], "ground_state": {"method": "r²SCAN", "program": "dft", "energy_above_hull_meV_per_atom": 120, "band_gap_eV": 0.72, "magnetic_order": "none"}, "notes_on_the_results": {"notes": ["On 196 k-points, with the screening and the empty bands cut off at 100 eV, G₀W₀'s gap is an unconverged 1.55 eV between the final edge states. Extrapolating the mesh, from 75 and 196 points, changes that by 0.00 eV. The DFT code's own correction for the incomplete basis, taken from two further runs on that finer mesh, one without it and one with it and with the program's own choice of bands and screening cutoff, changes it by +0.12 eV. An edge lies between the mesh's points, where the correction is interpolated. The numerical error is about ±0.25 eV, mostly from the basis. The basis's share of that error isn't measured for this crystal, but is taken as 40% of the correction, and at least 0.25 eV.", "The compact d levels of Cu converge very slowly with the basis in GW, so where they form a band edge, the gap rests on the DFT code's correction for that basis, and may be off by a few tenths of an eV.", "Spin–orbit coupling changes r²SCAN's gap by under 0.02 eV.", "As is usual, this G₀W₀ takes only the self-energy's diagonal, and linearises the quasiparticle equation. The weights Z are from the runs without the basis correction.", "The DFT code gives the quasiparticle levels and their correction for the basis, and our own scripts extrapolate them in k-points and interpolate them onto a denser mesh of k-points.", "The remaining notes are on the crystal's structure and ground state.", "Another structure of this formula, a measured one (COD 9007497) in space group Pn-3m, lies 93 meV per atom below the crystal."]}, "run_times": {"this_property": ["G₀W₀@r²SCAN quasiparticle energies with their ground state (6 atoms, 75 k-points, 222 bands, 100 eV screening cutoff): 14 s on 4 vCPUs (AMD EPYC).", "G₀W₀@r²SCAN quasiparticle energies with their ground state (6 atoms, 196 k-points, 222 bands, 100 eV screening cutoff): 23 s on 16 vCPUs (AMD EPYC).", "r²SCAN single point with band energies, 2 runs (6 atoms, 400 k-points): 7 s (bands at 1 k-point) and 12 s (bands at 66 k-points) on 4 vCPUs (AMD EPYC).", "G₀W₀@r²SCAN quasiparticle energies without the basis correction, with their ground state (6 atoms, 196 k-points, 222 bands, 100 eV screening cutoff): 69 s on 4 vCPUs (Intel Xeon).", "G₀W₀@r²SCAN quasiparticle energies with the basis correction, with their ground state (6 atoms, 196 k-points, 171 bands, 100 eV screening cutoff): 92 s on 4 vCPUs (Intel Xeon).", "r²SCAN+SOC single point with band energies (6 atoms, 192 k-points, with a search for the band edges over many further k-points): 7 s on 16 vCPUs (AMD EPYC).", "Together these used 21 vCPU-minutes."]}}